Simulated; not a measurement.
{"formula": "V2MnRh3", "space_group": "Cmmm", "property": "relaxed structure and formation energy", "method": {"name": "r²SCAN", "program": "dft", "known_error": "On magnetic metals in our tests, it missed measured formation enthalpies by 0.08 eV per atom and volumes by 2% on average. Its competing phases and elements may have used any of our builds. Put on one zero, their energies agreed within 0.13 meV per atom in nine of ten, but about one magnetic run in fifty ended in another state."}, "notes": ["A learned potential took the relaxation's first steps, and DFT finished it. No distortion of lower symmetry was looked for, except any that an order of spins or orbitals brings, so the crystal may be unstable against one.", "The hull is built from a list of measured and predicted phases of these elements, in the same method. Most of those were relaxed by a learned potential and then loosely by DFT, which in a few left the potential's cell as it was.", "In our tests the cohesive energies of 22 transition metals missed by 0.4 eV per atom on average, and a compound carries its elements' errors in proportion.", "The states at the Fermi level are averaged over about 0.1 eV.", "A label such as Rh1 counts that element's sites, in the structure's order.", "The formation energy is relative to bcc V, antiferromagnetic δ-Mn (lower in r²SCAN than its usual form) and fcc Rh.", "Our list of phases has no other structure of this formula, so none was compared.", "r²SCAN can give a metal moments that are too large, or that the real one lacks, and can choose the wrong order."], "structure": {"cell": {"a": 3.91, "b": 11.738, "c": 3.561}, "sites": [["V", "4i", 0, 0.3326, 0], ["Mn", "2a", 0, 0, 0], ["Rh", "2c", 0.5, 0, 0.5], ["Rh", "4j", 0, 0.1683, 0.5]], "relaxed_in": "r²SCAN", "before_relaxation": {"source": "a calculated one from the Alexandria database", "space_group": "Cmmm", "cell": {"a": 3.868, "b": 11.68, "c": 3.624}, "sites": [["V", "4i", 0, 0.3366, 0], ["Mn", "2a", 0, 0, 0], ["Rh", "2c", 0.5, 0, 0.5], ["Rh", "4j", 0, 0.1671, 0.5]]}}, "values": {"formation_energy_eV_per_atom": -0.444, "energy_above_hull_meV_per_atom": 13, "cohesive_energy_eV_per_atom": 5.26, "band_gap_eV": 0.0, "states_at_fermi_level_per_eV_per_atom": 0.64, "unenhanced_sommerfeld_coefficient_mJ_per_K2_per_mol_of_atoms": 1.51, "density_g_per_cm3": 9.46, "volume_Å3_per_atom": 13.62, "magnetic_order": "ferrimagnetic", "kind_of_order_is_decided_in_this_method": true, "net_moment_μB_per_formula_unit": 1.29, "dimensions_of_bonding": 3, "is_polar": false, "nearest_neighbours_Å": {"V–Rh": 2.62, "Mn–Rh": 2.64}, "neighbours": {"V": "8 Rh (2 at 2.62, 4 at 2.64 and 2 at 2.65 Å), 2 V at 2.75 Å and 2 Mn at 2.77 Å [cuboctahedron]", "Mn": "8 Rh (4 at 2.64 and 4 at 2.66 Å) and 4 V at 2.77 Å [cuboctahedron]", "Rh1": "4 Mn at 2.64 Å, 4 V at 2.65 Å and 4 Rh at 2.78 Å [cuboctahedron]", "Rh2": "6 V (2 at 2.62 and 4 at 2.64 Å), 2 Mn at 2.66 Å and 4 Rh (2 at 2.74 and 2 at 2.78 Å) [cuboctahedron]"}, "shortest_distances_of_other_pairs_Å": {"Mn–Mn": 3.56}, "lowest_mixture_of_other_formulas": [{"formula": "VRh", "space_group": "Cmmm", "share_of_atoms": 0.556, "formation_energy_eV_per_atom": -0.442, "structure_is_from": "the Materials Project"}, {"formula": "VMn3Rh4", "space_group": "Cmcm", "share_of_atoms": 0.444, "formation_energy_eV_per_atom": -0.476, "structure_is_from": "our own calculations"}], "energy_above_that_mixture_meV_per_atom": 13}, "run_times": {"relaxation_and_ground_state": ["The learned potential PET-OMat, first guess at the structure, which DFT may not use (6 atoms): 7 s on 4 vCPUs (AMD EPYC).", "r²SCAN single point, 2 runs (6 atoms, spin-polarised): 1.9 min (120 k-points) and 3.5 min (576 k-points, light settings) on 4 vCPUs (AMD EPYC).", "r²SCAN relaxation, 4 runs (spin-polarised): from 14 s (12 atoms, 224 k-points, 6 steps) to 27 s (12 atoms, 240 k-points, 5 steps) on 16 vCPUs (AMD EPYC), summing to 80 s.", "r²SCAN single point, 4 runs (6 atoms, spin-polarised): from 13 s (576 k-points, light settings) to 28 s (1,080 k-points) on 4 vCPUs (AMD EPYC), summing to 69 s.", "r²SCAN single point, 7 runs (spin-polarised): from 9 s (12 atoms, 300 k-points, light settings) to 25 s (24 atoms, 144 k-points, light settings) on 16 vCPUs, summing to 1.8 min.", "r²SCAN single point with band energies (6 atoms, 1,080 k-points, bands at 415 k-points, spin-polarised): 16 s on 16 vCPUs (AMD EPYC).", "Together these used 81 vCPU-minutes."]}}